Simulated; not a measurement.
{"formula": "NbNiSb", "space_group": "Pnma", "property": "optical response and colour of a metal", "method": {"name": "r²SCAN", "program": "dft", "known_error": "In our tests on 21 metals, its reflectance near 633 nm missed the measured one by 4 percentage points in the median, but by 19 to 28 in copper, TiN and AuAl₂, and in an earlier test by 38 in VN."}, "notes": ["The spectrum is that of independent particles, without local fields or spin–orbit coupling. The free electrons' damping isn't calculated, but taken as 0.1 eV. The transitions between bands are smeared by 0.1 eV, and their lifetimes, which would smooth peaks and dips, are left out.", "A reflectance is a flat surface's at normal incidence, and the colour is that of its mirror reflection in daylight. They and ε are means over polarisations. The film is free-standing and has that mean ε, and the sunlight is AM1.5G. The sphere is far smaller than the wavelength, and a value for a range is a mean over photon energy.", "The lowest plasmon is taken as the first energy at which ε₁ rises through zero with an ε₂ under 2, or under 5 if that zero is sharp. The strongest peak of energy loss can lie far higher. Over 8 eV ε₁ often grazes zero, so the plasmon can be many eV wide, and another zero could have counted. Its energy hasn't been tested against measurement."], "structure": {"cell": {"a": 6.644, "b": 3.849, "c": 7.763}, "sites": [["Nb", "4c", 0.0032, 0.25, 0.1575], ["Ni", "4c", 0.1948, 0.25, 0.5984], ["Sb", "4c", 0.3145, 0.25, 0.8979]], "relaxed_in": "r²SCAN", "starting_structure": "a calculated one from the Alexandria database"}, "values": {"unscreened_plasma_energy_of_free_electrons_eV": 1.81, "least_unscreened_plasma_energy_over_polarisations_eV": 1.69, "polarisation_of_plasmon_and_onset": "none, as they are those of the mean ε", "lowest_plasmon_eV": 19.38, "interband_onset_eV": null, "reflectance_percent": {"450 nm": 49, "550 nm": 49, "633 nm": 51, "650 nm": 52}, "permittivity_at_633_nm": {"ε1": 4.0, "ε2": 20}, "interband_ε2": {"0.5 eV": 71, "0.75 eV": 49, "1 eV": 38, "1.25 eV": 28, "1.5 eV": 27, "2 eV": 19, "3 eV": 17, "5 eV": 10}, "colour_CIELAB": {"L*": 76, "a*": -1, "b*": 1, "C*": 1}, "sunlight_absorbed_by_an_opaque_piece_percent": 45, "daylight_through_a_10_nm_film_percent": 23, "width_of_hyperbolic_range_eV": 0.0, "absorption_of_a_small_sphere_in_water_um2_per_um3": {"400 to 700 nm": 12, "700 to 1350 nm": 4.8}, "mean_interband_ε2_from_800_to_2500_nm": 40}, "ground_state": {"method": "r²SCAN", "program": "dft", "energy_above_hull_meV_per_atom": 90, "magnetic_order": "none"}, "notes_on_the_results": {"notes": ["The free electrons' plasma energy is 1.81 eV (1.9 along a, 1.7 along b and 1.9 along c). The mean ε₁ first rises through zero at 4.13 eV, but with an ε₂ of 12 that is too damped to count as a plasmon. The lowest zero that is sharp, or has little loss, is the plasmon at 19.38 eV.", "The mean ε₂ of the transitions between bands is already over 1 at 0.3 eV, the lowest energy that is looked at, so no onset is given. A clear window, in which it stays under 1 just above the plasmon, is looked for only where the plasmon lies under 5 eV.", "At 633 nm, depending on the polarisation, it reflects 49% along a, 50% along b and 53% along c, a contrast of 3 points by the unrounded values.", "The absorption of a small sphere of it in water has no strong, clear peak between 0.5 and 5 eV, but rises to 43 μm² per μm³ by 5 eV. The sphere's plasmon needs ε₁ near −3.5 and a small ε₂.", "From 3.87 eV to 6.49 eV, ε₁ is negative for one polarisation and positive for another, and that is the widest of several such stretches. But to count as hyperbolic it has to be larger in size than ε₂ in both, and no such range is 0.05 eV wide. Within that stretch it comes nearest at 4.55 eV, where ε is 2.2 + 10i along a, 0.90 + 9.7i along b and −2.5 + 12i along c."]}, "run_times": {"this_property": ["r²SCAN single point with independent-particle optics (12 atoms, 320 k-points, 160-point k-mesh for the optics, 193 bands, k·p interpolation between the k-points): 5.7 min on 4 vCPUs (Intel Xeon)."]}}